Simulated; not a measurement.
{"property": "XPS core-level shifts at a defect", "host": "rutile SnO₂", "formula": "SnO2", "space_group": "P4_2/mnm", "defect": "Nb on a site of Sn next to Zn on a site of Sn", "symbol": "Nb_Sn–Zn_Sn(-1)", "charge": -1, "series": ["Core-level shifts of Nb in rutile SnO₂", "Core-level shifts of Zn in rutile SnO₂", "Core-level shifts of the host's atoms around a guest on a site of Sn next to Zn on a site of Sn in rutile SnO₂"], "method": "Every value is calculated by DFT, and not measured, in the plane-wave PAW program VASP 6.6.1. The cell has 120 sites, on a lattice from r²SCAN in our DFT code, with one mean-value k-point, a cutoff of 410 eV, a finer grid for the density than usual and the PAW files Nb_sv, O, Sn_d and Zn. The start is the lowest state of this charge in an earlier search of many sites, shapes and spins, in r²SCAN and HSE06. Its relaxation is in the meta-GGA r²SCAN, as a closed shell. That state's bonds, charges and core levels are used to choose at most three atoms, within 5.5 Å of the defect. On that structure, r²SCAN, the screened hybrid HSE06 and the GGA PBEsol give each one's binding energy as the difference of two total energies (ΔSCF), without and with a whole core hole. Its electron leaves the cell, the valence electrons relax, and the atoms and the other core electrons are held. The hole has no spin, and there is no spin–orbit coupling. Such an energy holds a constant of the PAW file, so only its shift is given, from a reference in the same supercell. Our own code aligns each cell with the perfect one by its far atoms' core levels, and takes out the potential of a charged defect's images, as Kumagai and Oba's point charges (Phys. Rev. B 89, 195205) in the crystal's calculated static permittivity. Bader charges are from critic2, with the smooth valence density summed in the whole density's basins, so they can differ from all-electron ones. The warm-ups start from neutral atoms' density, which in a charged cell draws a harmless warning from VASP's mixer (BRMIX).", "definitions": "A positive shift is to a higher binding energy. It's that between two peaks of one sample, with one Fermi level, in the limit of few defects. A defect that moves the Fermi level also moves all the peaks together, which isn't counted. A charged defect's own potential is counted, with no screening by free carriers or by a nearby defect of the other sign. The initial-state part is from the Kohn–Sham core level in the ground state, and the screening part is the rest, which is negative where the electrons screen the hole better than at the reference. The final state is the one that an SCF with a closed shell reached, and there are no satellites, widths or intensities. Few atoms lie beside a dilute defect, so a shift doesn't show that its peak could be seen. A small v is a vacancy.", "lab_check": "This method missed its lab check, whose mark was a mean miss of 25%. On 36 shifts of a host's atom with one or two known bonds changed, r²SCAN's mean miss was 0.63 eV, or 56% of the measured shifts' mean size (59% in HSE06 and 52% in PBEsol). Of the 34 that were measured at 0.3 eV or more, it gave 33 the right sign and 1 almost no shift, but it gave the smaller shift of Si–H in silicon the wrong sign. All are lines of O, C, Si, Ge or As, so no metal's line was checked, and none was measured at a lone defect in a bulk crystal. They are of the same bond at a surface, at an interface or in a film, where its strain, screening and charge differ. Our shift was too large in 13 of the 14 where our defect was charged (mostly O–H), and too small in 15 of the 22 where it was neutral. On 6 shifts between two forms of a guest, mostly in heavily doped or implanted samples, r²SCAN's mean miss was 2.55 eV (89%), with every sign right. Most of that miss is from two shifts in SiO₂ between forms of opposite charge, which it made about 2.5 times too large.", "known_error": "In our tests in r²SCAN, a cell about twice as large moved 35 shifts at 16 charged defects by a mean 0.02 eV (1.5% of their mean size) and at most 0.08, and 12 shifts at 6 neutral ones by a mean 0.04 eV (6%) and at most 0.15, at a deep defect in silicon. A cutoff of 600 eV with harder PAW files for the light elements moved 20 shifts by a mean 0.01 eV (0.7%). Like atoms' core levels in the perfect cells differ by up to 0.04 eV, and mostly by under 0.01, so a shift of under 0.1 eV means little. Searching 61 defects again, with three times the random moves, found a lower state at 7 of their 183 stable charges (4%).", "lines": [{"line": "Nb 3d", "atom": "Nb1", "which": "the defect's own Nb", "neighbours_in_r²SCAN": "6 O at 1.87 to 2.11 Å", "Bader_charge_in_r²SCAN_e": 2.86, "against": "the line of Nb_Sn(+1) in the same crystal", "note": "With the hole in the reference the lowest empty level lies only 0.14 eV in PBEsol above the highest filled one, at this k-point. So some charge may have fallen towards that hole, or another final state may lie close by, and this shift is less sure.", "shift_eV": {"r²SCAN": -1.2, "HSE06": -1.26, "PBEsol": -1.13}, "agreement_between_methods": "The three methods agree on the sign. They span 0.13 eV, or 11% of their mean size.", "parts_in_r²SCAN_eV": {"initial_state": -1.31, "screening": 0.11}, "alignment_and_images_included_in_r²SCAN_eV": -0.76, "reference_sites_in_r²SCAN": [{"neighbours": "6 O at 1.99 to 2.01 Å", "Bader_charge_e": 2.9}]}, {"line": "Zn 2p", "atom": "Zn2", "which": "the defect's own Zn", "neighbours_in_r²SCAN": "6 O at 2.04 to 2.32 Å", "Bader_charge_in_r²SCAN_e": 1.42, "against": "the line of Zn_Sn(-2) in the same crystal", "shift_eV": {"r²SCAN": 0.95, "HSE06": 0.96, "PBEsol": 0.9}, "agreement_between_methods": "The three methods agree on the sign. They span 0.06 eV, or 6% of their mean size.", "parts_in_r²SCAN_eV": {"initial_state": 0.98, "screening": -0.03}, "alignment_and_images_included_in_r²SCAN_eV": 0.32, "reference_sites_in_r²SCAN": [{"neighbours": "6 O at 2.08 to 2.11 Å", "Bader_charge_e": 1.43}]}, {"line": "O 1s", "atom": "O3", "which": "the O whose bonds the defect changes most, or one of several such, which is on or near a site of its own, 1.9 Å from the nearest part of the defect", "neighbours_in_r²SCAN": "1 Nb at 1.87 Å, 1 Sn at 2.05 Å and 1 Zn at 2.32 Å", "Bader_charge_in_r²SCAN_e": -1.18, "against": "the line of O in the perfect crystal", "shift_eV": {"r²SCAN": -0.52, "HSE06": -0.51, "PBEsol": -0.49}, "agreement_between_methods": "The three methods agree on the sign. They span 0.03 eV, or 6% of their mean size.", "parts_in_r²SCAN_eV": {"initial_state": -0.22, "screening": -0.3}, "alignment_and_images_included_in_r²SCAN_eV": -0.47, "reference_sites_in_r²SCAN": [{"neighbours": "3 Sn at 2.06 to 2.07 Å", "Bader_charge_e": -1.29}]}], "structure_in_r²SCAN": {"shape": "One Nb lies on a 6-fold site of Sn, with 6 O at 1.87 to 2.11 Å. One Zn lies on a 6-fold site of Sn, with 6 O at 2.04 to 2.32 Å. Those two atoms are 3.18 Å apart.", "largest_force_eV_per_Å": 0.02, "triplet_above_the_closed_shell_at_this_structure_and_k_point_eV": 2.66, "nearest_and_most_shifted_atoms": {"columns": "atom, x, y and z (Å from the defect's middle), Bader charge (e), and initial-state shift (eV; Nb 3d, O 1s, Sn 3d and Zn 2p) from its own site in the perfect crystal, or for one of the defect's own atoms from its reference", "rows": ["Nb1 0.000 0.000 -1.589 +2.86 -1.31", "Zn2 0.000 0.000 1.589 +1.42 +0.98", "O3 -0.952 0.955 -0.298 -1.18 -0.22", "O4 0.951 -0.955 -0.298 -1.18 -0.22", "O5 1.434 1.431 -1.725 -1.27 -0.17", "O6 -1.434 -1.430 -1.725 -1.27 -0.18", "O7 -1.439 -1.440 1.457 -1.26 -0.84", "O8 1.439 1.441 1.457 -1.26 -0.84", "O9 0.938 -0.941 3.141 -1.29 -1.12", "O10 -0.938 0.942 3.140 -1.29 -1.12", "O11 0.906 -0.908 -3.266 -1.29 -0.37", "O12 -0.906 0.909 -3.266 -1.29 -0.37", "Sn13 0.000 0.000 4.661 +2.58 -0.66", "Sn14 0.000 0.000 -4.896 +2.58 -0.24", "Sn15 2.335 2.335 3.059 +2.57 -0.36", "Sn16 -2.335 -2.335 3.059 +2.57 -0.36", "Sn17 2.345 -2.352 3.088 +2.57 -0.41", "Sn18 -2.346 2.352 3.088 +2.57 -0.41"]}, "references": {"Nb_Sn(+1)": "One Nb lies on a 6-fold site of Sn, with 6 O at 1.99 to 2.01 Å.", "Zn_Sn(-2)": "One Zn lies on a 6-fold site of Sn, with 6 O at 2.08 to 2.11 Å."}, "primitive_cell_Å": ["0.0000 0.0000 3.2007", "4.7596 0.0000 0.0000", "0.0000 4.7596 0.0000"], "supercell_matrix": [[-2, 2, -1], [2, -1, -2], [-2, -2, 1]], "nearest_image_Å": 12.4}, "run_times": ["r²SCAN relaxation in VASP, with core levels and a triplet's single point, 3 runs (120 atoms): 681 to 819 s each on 16 vCPUs (AMD EPYC, Intel Xeon).", "r²SCAN relaxation of the perfect cell in VASP, with core levels (120 atoms): 289 s on 16 vCPUs (AMD EPYC).", "r²SCAN single point in VASP, and its Bader charges in critic2, 4 runs (120 atoms): 267 to 354 s each on 16 vCPUs (AMD EPYC, Intel Xeon).", "r²SCAN single points without a core hole and with each, in VASP, from a semilocal warm-up, 4 runs (120 atoms): 353 to 780 s each on 16 vCPUs (AMD EPYC).", "HSE06 single point without a core hole, in VASP, from a semilocal warm-up, 4 runs (120 atoms): 820 to 1,213 s each on 16 vCPUs (AMD EPYC).", "HSE06 single point with a core hole, in VASP, from a semilocal warm-up, 6 runs (120 atoms): 551 to 1,659 s each on 16 vCPUs (AMD EPYC, Intel Xeon).", "PBEsol single points without a core hole and with each, in VASP, from a semilocal warm-up, 4 runs (120 atoms): 227 to 468 s each on 16 vCPUs (AMD EPYC, Intel Xeon).", "PBEsol single point without a core hole, in VASP, from a semilocal warm-up (120 atoms): 115 s on 16 vCPUs (AMD EPYC)."]}